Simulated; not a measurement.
{"material": "amorphous SiO₂/largely crystalline HfO₂ with an oxide layer of 75% P and 25% Al", "family": "dipole layers between amorphous silica and largely crystalline hafnia", "design": {"dopant": "P", "codopant": "Al", "share": 25}, "added_cations_1e14_per_cm2": {"Al": 1.81, "P": 5.44}, "method": "Learned potentials made this structure. NEP89 quenched the two films, and PET-MAD relaxed them, and then, with every mass set to 25 u, melted the middle of the stack at 5000 K, held it at 3200 K for 4.5 ps, cooled it to 1400 K in 9 ps and then to 100 K, and relaxed it. r²SCAN at 500 eV (PAW, Γ point, dipole correction) then relaxed it for up to 12 steps, towards 0.12 eV/Å. Atoms tagged 0 stayed where the potentials put them, and those tagged 2 moved as one body. The undoped stacks' and crystalline oxides' values were calculated beforehand in the DFT code, with the same PAW files. A threshold shift is the vacuum step of a blank, which is the same stack with a layer of HfO₂, less this stack's. In trials with P alone, no chain of bonds joined the silica to the hafnia in 3 of 16 cells. The shift of such a cell is that of two separate faces with the oxide between them, and not of a bonded gate stack.", "check_against_measurements": "This method missed its check: for six elements, differences between mean shifts were 0.32 V off, where 0.25 was allowed and predicting no change gives 0.44. That supports a large change's direction, and not its size. The other quantities are unchecked. Measured with Al alone, in other stacks: +40 mV for each 10¹⁴/cm² (Suarez-Segovia et al., IEEE Electron Device Letters), and +0.12 V for 0.56 nm of its oxide (Zheng et al., IEEE Transactions on Electron Devices, 2022). No measured shift was compared for P.", "limits": "There is no silicon channel, gate metal or fixed charge, and the layer was put at the interface by hand. The potentials have no explicit long-range electrostatics. PET-MAD's energies favour large dipoles more than r²SCAN's do, so it probably exaggerates differences between layers. The slab's free faces can set its gap. The melt's height is fixed by an assumed volume for each oxide, which the added thickness mostly repeats.", "note": "This is one small glass. Its step scatters from glass to glass by 0.6 to 1.2 V, depending on the layer, so only the mean of many is a prediction. A state's shares are as the DFT code divides it among the atoms, and another division would give other shares.", "zero_of_the_shifts": "The blank only adds HfO₂ to HfO₂, which should shift nothing, yet its vacuum step lies 0.26 ± 0.05 V from that of the stack with no layer, for an unknown cause. So the zero of these shifts is unsure by about that much, and those from the blank were mostly more negative than the measured ones.", "threshold_shift_of_all_cells_V": {"mean": -0.291, "standard_error": 0.093, "cells": 126, "mean_from_the_stack_with_no_layer": -0.027}, "r2SCAN": {"vacuum_step_hafnia_less_silica_eV": -1.023, "slab_gap_eV": 3.651, "highest_filled_state_shares": {"O": 0.95, "Si": 0.0, "Hf": 0.05, "P": 0.0, "Al": 0.0}, "lowest_empty_state_shares": {"O": 0.4, "Si": 0.0, "Hf": 0.6, "P": 0.0, "Al": 0.0}, "threshold_shift_V": 0.227, "largest_force_left_eV_per_angstrom": 0.042, "dopants": {"Al": {"effective_coordination_number": 3.95, "oxygen_bond_angstrom": 1.764, "share_of_its_oxygens_on_Si": 0.12, "share_of_its_oxygens_on_Hf": 0.25}, "P": {"effective_coordination_number": 3.94, "oxygen_bond_angstrom": 1.538, "share_of_its_oxygens_on_Si": 0.13, "share_of_its_oxygens_on_Hf": 0.57}}, "Si_O_Si_bridges": 46, "oxygens_on_one_Si": 4, "O_O_bonds": 0}, "structure_from_the_learned_potentials": {"cell_angstrom": [10.5, 10.5, 30.0], "elements": "O Si O O Si O O O Si O O O Si Si O O Si O O Si Si Si O O O O O O O Si Si O O Si O Si Si O Si O O O O O O O Si O O Si O Si O Si O Si O O O Si O O O Si O O Si Si O O O O O O Hf O O Hf O Hf O Hf O O Hf O O O O O O Hf O O Hf Hf O O Hf O Hf O O O O O O Hf Hf Hf O Hf O Hf Hf O Hf O O O O Hf O O O Hf Hf O O Hf O O O Hf O O Hf O O O Hf O O O O O P O O O O O O P P P O Al O O O O Al O O O P O O P", "tags": "11101001111001111000000001101101110011010000100011111010011010010000101122212222121121212211212111112211211111222112112211221221122212111222122111111111111111111111111111", "positions_angstrom": [[10.47, 8.427, 12.422], [9.572, 9.71, 12.072], [5.953, 6.166, 9.23], [5.727, 4.44, 7.406], [3.449, 9.39, 10.626], [9.86, 3.636, 6.006], [4.069, 10.345, 7.745], [7.661, 7.907, 10.538], [0.933, 1.608, 12.951], [6.907, 3.907, 9.8], [6.223, 10.021, 11.031], [3.89, 1.062, 5.402], [5.192, 7.603, 6.19], [6.045, 1.128, 11.008], [1.19, 4.361, 9.952], [3.182, 5.845, 9.315], [1.546, 5.851, 9.371], [2.062, 2.992, 5.755], [9.553, 6.292, 6.164], [6.739, 4.906, 8.563], [4.602, 10.347, 6.199], [10.162, 10.208, 6.632], [0.714, 2.523, 7.942], [4.682, 3.587, 5.318], [3.867, 2.398, 7.661], [6.127, 8.537, 14.765], [2.339, 1.216, 12.28], [0.279, 1.008, 5.835], [8.813, 2.173, 9.03], [8.563, 8.719, 9.454], [3.622, 2.554, 6.041], [1.903, 8.984, 10.768], [5.002, 1.52, 12.199], [6.952, 8.753, 11.727], [6.201, 0.14, 6.367], [4.479, 6.776, 9.034], [1.254, 7.79, 11.673], [0.51, 1.883, 10.38], [4.22, 1.172, 8.687], [3.427, 0.4, 9.936], [7.399, 4.626, 5.43], [4.439, 8.884, 5.492], [8.222, 4.952, 7.877], [5.248, 6.187, 5.396], [5.576, 1.561, 9.49], [1.017, 6.368, 7.872], [5.783, 4.693, 5.813], [9.318, 7.638, 8.5], [0.832, 6.751, 10.501], [0.339, 3.433, 10.958], [3.911, 9.649, 12.197], [3.76, 0.648, 12.77], [10.216, 0.575, 12.674], [8.778, 4.847, 6.33], [8.093, 9.407, 12.694], [7.301, 9.563, 6.87], [8.658, 9.953, 6.091], [0.686, 3.162, 12.52], [2.168, 7.131, 12.778], [10.303, 7.266, 7.256], [7.448, 1.882, 11.284], [10.142, 0.188, 8.186], [4.367, 7.405, 7.561], [8.112, 2.958, 10.264], [7.586, 9.566, 8.472], [0.325, 8.695, 6.602], [10.347, 1.604, 8.953], [0.586, 2.57, 6.327], [9.273, 3.855, 10.949], [6.732, 8.081, 6.467], [9.406, 9.746, 10.432], [4.288, 8.136, 9.992], [8.829, 9.462, 22.668], [5.33, 6.739, 22.867], [1.83, 8.213, 24.253], [7.017, 8.013, 21.129], [3.572, 1.817, 24.676], [0.076, 0.377, 23.146], [5.323, 4.21, 22.67], [0.076, 5.626, 23.153], [6.943, 4.453, 17.042], [5.332, 8.212, 24.257], [3.271, 8.24, 20.927], [3.598, 3.125, 20.745], [7.078, 0.375, 23.154], [9.596, 6.787, 15.414], [7.075, 1.815, 24.682], [7.096, 1.154, 20.943], [0.08, 9.508, 24.62], [1.828, 6.738, 22.865], [1.674, 4.523, 19.718], [10.277, 4.284, 18.695], [1.826, 1.489, 22.861], [8.878, 5.715, 18.926], [8.824, 2.962, 24.258], [2.057, 9.807, 20.419], [5.61, 3.374, 19.449], [3.685, 5.764, 21.084], [8.966, 1.577, 20.246], [0.011, 9.131, 17.364], [1.824, 2.961, 24.254], [7.083, 9.508, 24.63], [9.684, 4.582, 16.335], [8.766, 8.432, 19.066], [3.579, 7.069, 24.676], [5.342, 8.904, 19.31], [5.416, 5.984, 19.155], [5.233, 7.397, 20.656], [8.631, 7.025, 20.563], [1.736, 7.961, 17.584], [0.076, 1.814, 24.678], [3.577, 5.626, 23.151], [8.828, 6.739, 22.866], [3.851, 4.651, 19.31], [1.704, 2.597, 20.943], [8.826, 1.492, 22.864], [1.886, 6.656, 20.506], [10.346, 3.109, 20.476], [3.582, 9.511, 24.628], [0.081, 7.066, 24.681], [5.132, 9.598, 16.957], [7.066, 4.665, 18.98], [5.335, 9.459, 22.671], [5.328, 1.488, 22.868], [7.28, 5.528, 20.965], [8.83, 8.212, 24.254], [7.077, 5.624, 23.155], [8.497, 3.085, 18.988], [2.543, 1.281, 16.629], [3.577, 0.375, 23.151], [7.067, 4.257, 24.631], [1.834, 9.46, 22.667], [2.36, 7.918, 15.791], [5.324, 2.963, 24.256], [3.508, 0.583, 21.088], [0.404, 0.62, 21.021], [5.178, 1.768, 20.522], [8.818, 4.211, 22.673], [7.081, 7.065, 24.682], [1.824, 4.21, 22.671], [7.781, 5.785, 15.929], [0.069, 4.257, 24.627], [3.572, 4.26, 24.628], [1.988, 1.504, 19.096], [3.282, 3.318, 17.851], [7.017, 7.187, 16.944], [2.157, 2.307, 17.781], [0.988, 8.294, 19.688], [3.629, 0.694, 14.431], [4.875, 0.781, 18.783], [1.302, 5.581, 14.993], [1.25, 1.549, 14.57], [10.494, 6.169, 21.088], [5.748, 7.278, 13.978], [2.715, 1.799, 15.105], [9.162, 9.467, 18.019], [2.826, 6.578, 18.687], [2.556, 6.843, 14.43], [3.063, 9.544, 18.451], [3.214, 3.158, 14.972], [0.655, 6.152, 17.37], [4.348, 6.769, 14.234], [6.628, 8.78, 16.448], [0.813, 2.94, 17.477], [5.949, 7.705, 12.479], [8.065, 9.673, 16.958], [0.119, 5.774, 15.935], [6.737, 6.13, 14.24], [9.289, 0.334, 18.756], [4.618, 9.831, 18.361]]}, "structure_after_r2SCAN": {"cell_angstrom": [10.5, 10.5, 30.0], "elements": "O Si O O Si O O O Si O O O Si Si O O Si O O Si Si Si O O O O O O O Si Si O O Si O Si Si O Si O O O O O O O Si O O Si O Si O Si O Si O O O Si O O O Si O O Si Si O O O O O O Hf O O Hf O Hf O Hf O O Hf O O O O O O Hf O O Hf Hf O O Hf O Hf O O O O O O Hf Hf Hf O Hf O Hf Hf O Hf O O O O Hf O O O Hf Hf O O Hf O O O Hf O O Hf O O O Hf O O O O O P O O O O O O P P P O Al O O O O Al O O O P O O P", "tags": "11101001111001111000000001101101110011010000100011111010011010010000101122212222121121212211212111112211211111222112112211221221122212111222122111111111111111111111111111", "positions_angstrom": [[10.546, 8.439, 12.44], [9.646, 9.718, 12.076], [5.956, 6.168, 9.224], [5.727, 4.44, 7.406], [3.483, 9.395, 10.627], [9.86, 3.636, 6.006], [4.069, 10.345, 7.745], [7.696, 7.923, 10.537], [0.984, 1.625, 12.982], [6.915, 3.913, 9.802], [6.264, 10.037, 11.025], [3.89, 1.062, 5.402], [5.192, 7.603, 6.19], [6.072, 1.14, 10.979], [1.185, 4.362, 9.943], [3.184, 5.846, 9.311], [1.55, 5.855, 9.376], [2.062, 2.992, 5.755], [9.553, 6.292, 6.164], [6.739, 4.906, 8.563], [4.602, 10.347, 6.199], [10.162, 10.208, 6.632], [0.714, 2.523, 7.942], [4.682, 3.587, 5.318], [3.867, 2.398, 7.661], [6.353, 8.597, 14.785], [2.366, 1.219, 12.274], [0.279, 1.008, 5.835], [8.817, 2.181, 9.025], [8.587, 8.736, 9.45], [3.622, 2.554, 6.041], [1.936, 8.991, 10.756], [5.018, 1.554, 12.144], [7.016, 8.79, 11.724], [6.201, 0.14, 6.367], [4.479, 6.776, 9.034], [1.332, 7.801, 11.694], [0.513, 1.881, 10.376], [4.22, 1.172, 8.687], [3.442, 0.404, 9.936], [7.399, 4.626, 5.43], [4.439, 8.884, 5.492], [8.222, 4.952, 7.877], [5.248, 6.187, 5.396], [5.597, 1.552, 9.459], [1.017, 6.368, 7.872], [5.783, 4.693, 5.813], [9.318, 7.638, 8.5], [0.882, 6.746, 10.542], [0.354, 3.426, 10.96], [3.951, 9.67, 12.192], [3.801, 0.675, 12.747], [10.274, 0.585, 12.698], [8.778, 4.847, 6.33], [8.162, 9.436, 12.684], [7.301, 9.563, 6.87], [8.658, 9.953, 6.091], [0.716, 3.167, 12.519], [2.313, 7.198, 12.778], [10.303, 7.266, 7.256], [7.471, 1.888, 11.273], [10.142, 0.188, 8.186], [4.367, 7.405, 7.561], [8.125, 2.969, 10.262], [7.586, 9.566, 8.472], [0.325, 8.695, 6.602], [10.347, 1.604, 8.953], [0.586, 2.57, 6.327], [9.288, 3.85, 10.957], [6.732, 8.081, 6.467], [9.458, 9.743, 10.433], [4.316, 8.138, 9.994], [9.304, 9.691, 22.63], [5.805, 6.968, 22.829], [2.305, 8.442, 24.215], [7.494, 8.298, 21.075], [4.046, 2.046, 24.639], [0.551, 0.606, 23.109], [5.798, 4.438, 22.632], [0.551, 5.854, 23.116], [7.329, 4.631, 17.028], [5.807, 8.441, 24.219], [3.746, 8.448, 20.89], [4.084, 3.344, 20.709], [7.552, 0.604, 23.116], [9.965, 6.939, 15.366], [7.55, 2.043, 24.644], [7.568, 1.378, 20.912], [0.555, 9.737, 24.582], [2.302, 6.967, 22.827], [2.162, 4.728, 19.72], [10.712, 4.543, 18.776], [2.301, 1.718, 22.823], [9.284, 5.962, 18.93], [9.299, 3.19, 24.22], [2.524, 10.003, 20.399], [6.072, 3.573, 19.406], [4.167, 5.977, 21.036], [9.439, 1.788, 20.229], [0.44, 9.392, 17.321], [2.299, 3.19, 24.216], [7.558, 9.737, 24.592], [10.045, 4.779, 16.406], [9.229, 8.676, 19.027], [4.054, 7.298, 24.639], [5.789, 9.084, 19.251], [5.854, 6.194, 19.093], [5.731, 7.592, 20.626], [9.095, 7.286, 20.537], [2.142, 8.187, 17.545], [0.551, 2.043, 24.64], [4.052, 5.854, 23.114], [9.304, 6.968, 22.828], [4.306, 4.852, 19.251], [2.2, 2.804, 20.916], [9.301, 1.721, 22.826], [2.365, 6.866, 20.46], [10.828, 3.313, 20.498], [4.057, 9.74, 24.59], [0.556, 7.295, 24.643], [5.559, 9.809, 16.912], [7.501, 4.89, 18.951], [5.81, 9.688, 22.634], [5.802, 1.717, 22.83], [7.669, 5.83, 20.948], [9.306, 8.441, 24.216], [7.552, 5.853, 23.117], [8.956, 3.341, 19.035], [2.797, 1.48, 16.598], [4.052, 0.604, 23.113], [7.542, 4.486, 24.593], [2.308, 9.689, 22.629], [2.649, 8.102, 15.724], [5.799, 3.192, 24.218], [3.954, 0.821, 21.053], [0.857, 0.815, 20.986], [5.648, 1.975, 20.482], [9.293, 4.44, 22.635], [7.556, 7.294, 24.644], [2.299, 4.439, 22.633], [8.146, 5.932, 15.879], [0.544, 4.486, 24.589], [4.048, 4.489, 24.59], [2.439, 1.731, 19.068], [3.72, 3.506, 17.779], [7.454, 7.355, 16.901], [2.553, 2.54, 17.758], [1.438, 8.507, 19.674], [3.726, 0.768, 14.401], [5.332, 0.975, 18.757], [1.651, 5.69, 15.056], [1.356, 1.608, 14.593], [10.961, 6.346, 21.025], [5.959, 7.335, 14.02], [2.843, 1.91, 15.048], [9.578, 9.706, 17.961], [3.245, 6.784, 18.626], [2.801, 6.957, 14.417], [3.509, 9.759, 18.415], [3.319, 3.262, 14.81], [1.005, 6.413, 17.383], [4.576, 6.797, 14.294], [7.023, 8.941, 16.407], [1.22, 3.222, 17.526], [6.045, 7.754, 12.512], [8.472, 9.846, 16.897], [0.467, 5.956, 15.975], [6.991, 6.217, 14.239], [9.678, 0.585, 18.683], [5.064, 10.031, 18.324]]}, "run_times": ["melt and quench of 2 cells with the learned potential PET-MAD, 64 runs (170 atoms): 2,314 to 6,516 s each on 4 vCPUs (AMD EPYC, Intel Xeon).", "r²SCAN relaxation, 128 runs (170 atoms): 113 to 1,440 s each on 16 vCPUs (AMD EPYC, Intel Xeon).", "HSE06 single point, 3 runs (170 atoms): 576 to 967 s each on 16 vCPUs (AMD EPYC, Intel Xeon)."]}